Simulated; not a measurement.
{"formula": "Zn(H2PO2)2·H2O", "space_group": "P2_1/c", "property": "spin–orbit splittings at the band edges", "method": {"name": "r²SCAN with spin–orbit coupling", "program": "dft", "known_error": "In our tests on 11 semiconductors with no atom heavier than tellurium, r²SCAN's split-off energies were typically 5% under the measured ones (in Carrier and Wei, arXiv:cond-mat/0403409), while its gaps are usually too narrow, and its spin splittings have had only one test against measurement (Sakano et al., arXiv:1205.3005)."}, "notes": ["The bands, and so the gap, were made self-consistent with spin–orbit coupling, with no atom moved.", "The crystal has an inversion, which with time reversal keeps every level twofold, so no band's spins are split.", "Coordinates of k are in the reciprocal axes of the conventional cell.", "The remaining notes are on the crystal's structure and ground state.", "The gap in r²SCAN is typically 20 to 30% too narrow, by our tests."], "values": {"r²SCAN_gap_without_the_coupling_eV": 5.5, "r²SCAN_gap_with_the_coupling_eV": 5.5, "valence_top_at": "near k = (0.25, 0, −0.58)", "conduction_bottom_at": "Γ", "valence_spin_splitting_meV": 0, "valence_spin_splitting_coefficient_α_eV_Å": 0, "conduction_spin_splitting_meV": 0, "conduction_spin_splitting_coefficient_α_eV_Å": 0}, "structure": {"cell": {"a": 7.625, "b": 7.512, "c": 10.399, "beta": 105.15}, "sites": [["Zn", "4e", 0.1957, 0.0406, 0.1031], ["H", "4e", 0.1268, 0.6054, 0.1691], ["H", "4e", 0.1718, 0.0848, 0.4159], ["H", "4e", 0.1766, 0.6988, 0.4205], ["H", "4e", 0.3862, 0.6611, 0.4575], ["H", "4e", 0.4077, 0.1439, 0.8067], ["H", "4e", 0.3726, -0.0146, 0.6213], ["P", "4e", 0.0366, 0.1967, 0.34], ["P", "4e", 0.4704, 0.1306, 0.6911], ["O", "4e", 0.0348, 0.1332, 0.9196], ["O", "4e", 0.0626, 0.2197, 0.2011], ["O", "4e", 0.2798, 0.6635, 0.4933], ["O", "4e", 0.329, 0.5887, 0.7734], ["O", "4e", 0.417, 0.2016, 0.1075]], "relaxed_in": "r²SCAN", "starting_structure": "a measured one from the Crystallography Open Database"}, "ground_state": {"method": "r²SCAN", "program": "dft", "energy_above_hull_meV_per_atom": 39, "magnetic_order": "none"}, "notes_on_the_results": {"notes": ["Without the coupling, neither edge is a threefold level that lies clear of the other bands, so no split-off energy is given."]}, "run_times": {"this_property": ["r²SCAN+SOC single point with band energies (56 atoms, 18 k-points, with a search for the band edges over many further k-points): 37 s on 16 vCPUs (AMD EPYC)."]}}